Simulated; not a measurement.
{"formula": "Ba3Tm2ReO9", "space_group": "P-3m1", "property": "band gap", "method": {"name": "HSE06, without phonons or spin–orbit coupling", "program": "our DFT code", "known_error": "In our one test on a magnet of a 4d or 5d metal HSE06's gap was about 2 eV wider than the measured one, and in 44 magnetic insulators of 3d metals it missed by 0.7 eV on average."}, "notes": ["The least direct gap is taken within one spin.", "Real 4f levels can lie within the gap, and absorb light below it.", "HSE06 with spin–orbit coupling isn't set up here for magnets.", "Spin–orbit coupling, which is left out, may change this gap.", "An atomic sphere holds only a third to three quarters of a 4d or 5d ion's spin.", "The remaining notes are on the crystal's structure and ground state.", "Tm is calculated as trivalent, with its 4f electrons held in the core, so their moment and levels are left out. Its PAW file is pslibrary's, regenerated with an added f projector that was set by agreement with VASP.", "Without a U, r²SCAN can turn an insulating oxide or halide with moments into a metal.", "The ground state's values with spin–orbit coupling are our DFT code's without it, plus the changes that VASP finds in r²SCAN, since our DFT code can't add it with our PAW files that hold 4f electrons in the core.", "The magnetic orders were compared without spin–orbit coupling, which is strong on Re, and can change which is lowest.", "r²SCAN can give a metal moments that are too large, or that the real one lacks, and can choose the wrong order."], "caution": "Some of these results are doubtful; see the notes after them.", "values": {"band_gap_eV": 1.17, "gap_type": "indirect", "valence_top_at": "K", "conduction_bottom_at": "Γ", "least_direct_gap_eV": 1.4, "least_direct_gap_at": "M", "band_gap_with_spin_orbit_eV": null, "sizes_of_the_largest_moments_within_atomic_spheres_μB": {"Re": 0.45}}, "structure": {"cell": {"a": 5.973, "c": 7.269}, "sites": [["Ba", "1a", 0, 0, 0], ["Ba", "2d", "1/3", "2/3", 0.3178], ["Tm", "2d", "1/3", "2/3", 0.8308], ["Re", "1b", 0, 0, 0.5], ["O", "3e", 0.5, 0, 0], ["O", "6i", 0.1537, 0.8463, 0.6486]], "relaxed_in": "r²SCAN", "starting_structure": "a guess, made by putting other elements into another crystal's structure, and relaxing or resizing it with learned potentials"}, "ground_state": {"method": "r²SCAN", "program": "our DFT code", "energy_above_hull_meV_per_atom": 0, "band_gap_eV": 0.0, "band_gap_with_spin_orbit_eV": 0.0, "magnetic_order_without_4f_moments": "ferromagnetic", "kind_of_order_is_decided_in_this_method": false}, "notes_on_the_results": {"notes": ["Both edges belong to the majority spin.", "HSE06 can hold up moments and open a false gap in a compound of a 4d or 5d metal that is really a metal, as many ruthenates and molybdates are.", "The structure was relaxed as a metal's, since r²SCAN leaves it no gap.", "The remaining notes are on the crystal's structure and ground state.", "The magnetic order is undecided, since the lowest states are too close to rank with confidence.", "The Re ions lie on a symmetry axis and, by a rough count from the net moment, may have their d level partly filled. Uniform strains that split it led to no clearly lower state, but no run started from a Jahn–Teller distortion that alternates from ion to ion. So r²SCAN could have missed a gap that needs such a distortion, or an order of the orbitals or charges."]}, "run_times": {"this_property": ["Our DFT code, HSE06 single point with band energies, 2 runs (15 atoms, 100 k-points, spin-polarised): 5.9 min (bands at 9 k-points) and 10 min (bands at 7 k-points) on 16 vCPUs."]}}